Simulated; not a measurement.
{"formula": "Lu3Pd5", "space_group": "Cmcm", "property": "optical response and colour of a metal", "method": {"name": "r²SCAN", "program": "dft", "known_error": "In our tests on 21 metals, its reflectance near 633 nm missed the measured one by 4 percentage points in the median, but by 19 to 28 in copper, TiN and AuAl₂, and in an earlier test by 38 in VN."}, "notes": ["The spectrum is that of independent particles, without local fields or spin–orbit coupling. The free electrons' damping isn't calculated, but taken as 0.1 eV. The transitions between bands are smeared by 0.1 eV, and their lifetimes, which would smooth peaks and dips, are left out.", "A reflectance is a flat surface's at normal incidence, and the colour is that of its mirror reflection in daylight. They and ε are means over polarisations. The film is free-standing and has that mean ε, and the sunlight is AM1.5G. The sphere is far smaller than the wavelength, and a value for a range is a mean over photon energy.", "The lowest plasmon is taken as the first energy at which ε₁ rises through zero with an ε₂ under 2, or under 5 if that zero is sharp. The strongest peak of energy loss can lie far higher. Over 8 eV ε₁ often grazes zero, so the plasmon can be many eV wide, and another zero could have counted. Its energy hasn't been tested against measurement."], "structure": {"cell": {"a": 9.029, "b": 7.015, "c": 9.357}, "sites": [["Lu", "4c", 0, 0.1084, 0.25], ["Lu", "8e", 0.2951, 0, 0], ["Pd", "4c", 0, 0.5055, 0.25], ["Pd", "8f", 0, 0.1935, 0.5423], ["Pd", "8g", 0.2247, 0.7739, 0.25]], "relaxed_in": "r²SCAN", "starting_structure": "a calculated one from the Open Quantum Materials Database"}, "values": {"unscreened_plasma_energy_of_free_electrons_eV": 3.86, "least_unscreened_plasma_energy_over_polarisations_eV": 3.09, "polarisation_of_plasmon_and_onset": "along c", "lowest_plasmon_eV": 11.58, "interband_onset_eV": null, "reflectance_percent": {"450 nm": 47, "550 nm": 48, "633 nm": 52, "650 nm": 53}, "permittivity_at_633_nm": {"ε1": -1.7, "ε2": 15}, "interband_ε2": {"0.5 eV": 65, "0.75 eV": 36, "1 eV": 31, "1.25 eV": 28, "1.5 eV": 21, "2 eV": 15, "3 eV": 11, "5 eV": 7.6}, "plasmonic_quality_−ε1/ε2_at_633_nm": 0.11, "colour_CIELAB": {"L*": 75, "a*": 2, "b*": 2, "C*": 3}, "sunlight_absorbed_by_an_opaque_piece_percent": 43, "daylight_through_a_10_nm_film_percent": 30, "width_of_hyperbolic_range_eV": 0.0, "absorption_of_a_small_sphere_in_water_um2_per_um3": {"400 to 700 nm": 19, "700 to 1350 nm": 6.0}, "mean_interband_ε2_from_800_to_2500_nm": 34}, "ground_state": {"method": "r²SCAN", "program": "dft", "energy_above_hull_meV_per_atom": 0, "magnetic_order": "none"}, "notes_on_the_results": {"notes": ["The free electrons' plasma energy is 3.86 eV (3.8 along a, 3.1 along b and 4.5 along c). The plasmon is given for light polarised along c, where the crystal conducts best. That polarisation's ε₁ first rises through zero at 2.20 eV, but with an ε₂ of 12 that is too damped to count as a plasmon. The lowest zero that is sharp, or has little loss, is the plasmon at 11.58 eV.", "For light polarised along c, the ε₂ of the transitions between bands is already over 1 at 0.3 eV, the lowest energy that is looked at, so no onset is given. A clear window, in which it stays under 1 just above the plasmon, is looked for only where the plasmon lies under 5 eV.", "At 633 nm, depending on the polarisation, it reflects 51% along a, 53% along b and 51% along c, a contrast of 2 points.", "The absorption of a small sphere of it in water has no strong, clear peak between 0.5 and 5 eV, but rises to 61 μm² per μm³ by 5 eV. The sphere's plasmon needs ε₁ near −3.5 and a small ε₂.", "From 1.98 eV to 3.90 eV, ε₁ is negative for one polarisation and positive for another, and that is the widest of several such stretches. But to count as hyperbolic it has to be larger in size than ε₂ in both, and no such range is 0.05 eV wide. Within that stretch it comes nearest at 3.16 eV, where ε is −2.4 + 9.6i along a, 1.5 + 11i along b and 0.50 + 9.9i along c."]}, "run_times": {"this_property": ["r²SCAN single point with independent-particle optics (16 atoms, 216 k-points, 333 bands, k·p interpolation between the k-points): 2.4 min on 16 vCPUs (AMD EPYC)."]}}